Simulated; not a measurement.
{"formula": "Ca2Ni6SiB", "space_group": "R-3m", "property": "relaxed structure and formation energy", "method": {"name": "r²SCAN", "program": "dft", "known_error": "On alloys and other crystals with few anions or none in our tests, it missed measured formation enthalpies by 0.05 eV per atom and volumes by 1.5% on average. Its competing phases and elements may have used any of our builds. Put on one zero, their energies agreed within 0.13 meV per atom in nine of ten, but about one magnetic run in fifty ended in another state."}, "notes": ["A learned potential took the relaxation's first steps, and DFT finished it. No distortion of lower symmetry was looked for, except any that an order of spins or orbitals brings, so the crystal may be unstable against one.", "The hull is built from a list of measured and predicted phases of these elements, in the same method. Most of those were relaxed by a learned potential and then loosely by DFT, which in a few left the potential's cell as it was.", "In our tests the cohesive energies of 22 transition metals missed by 0.4 eV per atom on average, and a compound carries its elements' errors in proportion.", "The states at the Fermi level are averaged over about 0.1 eV.", "Our list of phases has no other structure of this formula, so none was compared."], "values": {"formation_energy_eV_per_atom": -0.34, "energy_above_hull_meV_per_atom": 51, "cohesive_energy_eV_per_atom": 4.63, "band_gap_eV": 0.0, "states_at_fermi_level_per_eV_per_atom": 0.45, "unenhanced_sommerfeld_coefficient_mJ_per_K2_per_mol_of_atoms": 1.05, "density_g_per_cm3": 5.6, "volume_Å3_per_atom": 13.96, "magnetic_order": "none", "dimensions_of_bonding": 3, "is_polar": false, "nearest_neighbours_Å": {"Ni–B": 1.95, "Ni–Si": 2.31, "Ca–Ni": 2.91}, "neighbours": {"Ca": "12 Ni (6 at 2.91, 3 at 3.13 and 3 at 3.18 Å), 3 Si at 3.24 Å, 3 Ca at 3.54 Å and 1 B at 3.56 Å [3 more B at 3.67 Å]", "Ni": "1 B at 1.95 Å, 1 Si at 2.31 Å, 4 Ni (2 at 2.42 and 2 at 2.49 Å) and 4 Ca (2 at 2.91, 1 at 3.13 and 1 at 3.18 Å) [2 more Ni at 3.01 Å]", "Si": "6 Ni at 2.31 Å and 6 Ca at 3.24 Å [icosahedron]", "B": "6 Ni at 1.95 Å [BNi₆ octahedron, angles 79 to 101°]"}, "lowest_mixture_of_other_formulas": [{"formula": "Ca3Ni7B2", "space_group": "R-3m", "share_of_atoms": 0.484, "formation_energy_eV_per_atom": -0.316, "structure_is_from": "the Materials Project"}, {"formula": "Ca2Ni7Si3", "space_group": "Cm", "share_of_atoms": 0.29, "formation_energy_eV_per_atom": -0.518, "structure_is_from": "our own calculations"}, {"formula": "CaNi4Si", "space_group": "Cmmm", "share_of_atoms": 0.165, "formation_energy_eV_per_atom": -0.399, "structure_is_from": "our own calculations"}, {"formula": "CaNi12B6", "space_group": "R-3m", "share_of_atoms": 0.061, "formation_energy_eV_per_atom": -0.36, "structure_is_from": "the Materials Project"}], "energy_above_that_mixture_meV_per_atom": 51}, "structure": {"cell": {"a": 5.429, "c": 16.41}, "sites": [["Ca", "6c", 0, 0, 0.2833], ["Ni", "18h", 0.1484, 0.8516, 0.1123], ["Si", "3a", 0, 0, 0], ["B", "3b", 0, 0, 0.5]], "relaxed_in": "r²SCAN", "before_relaxation": {"source": "a calculated one from the Alexandria database", "space_group": "R-3m", "cell": {"a": 5.464, "c": 16.633}, "sites": [["Ca", "6c", 0, 0, 0.283], ["Ni", "18h", 0.1499, 0.8501, 0.1112], ["Si", "3a", 0, 0, 0], ["B", "3b", 0, 0, 0.5]]}}, "notes_on_the_results": {"notes": ["The formation energy is relative to fcc Ca, ferromagnetic fcc Ni, diamond Si and α-rhombohedral B.", "No lower state came from starting with parallel spins."]}, "run_times": {"relaxation_and_ground_state": ["The learned potential PET-OMat, first guess at the structure, which DFT may not use (10 atoms): 9 s on 4 vCPUs (AMD EPYC).", "r²SCAN single point, 5 runs (10 atoms): from 9 s (245 k-points, spin-polarised, light settings) to 19 s (675 k-points) on 4 vCPUs (AMD EPYC), summing to 65 s.", "r²SCAN relaxation (10 atoms, 320 k-points, 8 steps): 11 s on 16 vCPUs (AMD EPYC).", "r²SCAN single point with band energies (10 atoms, 7×7×7 k-mesh, bands at 165 k-points): 9 s on 16 vCPUs (AMD EPYC).", "Together these used 10 vCPU-minutes."]}}